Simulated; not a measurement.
{"formula": "RbV5S8", "space_group": "Cm", "property": "magnetic ground state among collinear orders", "method": {"name": "r²SCAN", "program": "dft", "known_error": "On insulators without a U in our tests, it told rightly whether a magnet has a net moment or is an antiferromagnet in 124 of 135, missed measured ordered moments by 0.4 μB on average, and gave an order to 9 of 22 that really have none. Its competing phases and elements may have used one too. Put on one zero, their energies agreed within 0.13 meV per atom in nine of ten, but about one magnetic run in fifty ended in another state."}, "notes": ["The moments are spins alone, and a site's is that within a sphere whose radius is about 0.4 of its atom's shortest bond.", "A label such as V3 counts that element's sites, in the structure's order."], "caution": "Some of these results are doubtful; see the notes after them.", "structure": {"cell": {"a": 17.731, "b": 3.512, "c": 8.651, "beta": 105.04}, "sites": [["Rb", "2a", 0, 0, 0], ["V", "2a", 0.1527, 0, 0.4888], ["V", "2a", 0.214, 0, 0.856], ["V", "2a", 0.508, 0, 0.498], ["V", "2a", 0.7913, 0, 0.1542], ["V", "2a", 0.8438, 0, 0.5225], ["S", "2a", 0.0764, 0, 0.6681], ["S", "2a", 0.2606, 0, 0.3424], ["S", "2a", 0.3387, 0, 0.0165], ["S", "2a", 0.4163, 0, 0.6743], ["S", "2a", 0.5883, 0, 0.3219], ["S", "2a", 0.666, 0, 0.9922], ["S", "2a", 0.7388, 0, 0.6644], ["S", "2a", 0.9263, 0, 0.3445]], "relaxed_in": "r²SCAN", "starting_structure": "a calculated one from the Materials Project"}, "values": {"magnetic_order": "ferrimagnetic", "kind_of_order_is_decided_in_this_method": false, "net_moment_μB_per_formula_unit": 2.0, "magnetisation_T": 0.09, "site_moments_μB": {"V3": -1.58, "V1": -1.66, "V5": 1.61, "V2": 1.64, "V4": 1.68, "S1": 0.05, "S3": -0.08, "S6": -0.09, "S5": 0.08}, "list_of_orders": [{"order": "spins opposed in none of the V–V pairs at 3.13 Å, all at 3.16 Å, all at 3.82 Å, all at 4.57 Å and all at 4.74 Å", "energy_meV_per_magnetic_atom": -11.9}, {"order": "spins opposed in none of the V–V pairs at 3.13 Å, all at 3.16 Å, none at 3.82 Å, all at 4.57 Å and all at 4.74 Å", "energy_meV_per_magnetic_atom": -8.1}, {"order": "the ground state's order (spins opposed in none of the V–V pairs at 3.13 Å, half at 3.16 Å, all at 3.82 Å, all at 4.57 Å and half at 4.74 Å)", "energy_meV_per_magnetic_atom": -3.9}, {"order": "parallel spins", "energy_meV_per_magnetic_atom": 0}, {"order": "spins opposed in all of the V–V pairs at 3.13 Å, none at 3.16 Å, none at 3.82 Å, none at 4.57 Å and none at 4.74 Å", "energy_meV_per_magnetic_atom": 33}]}, "ground_state": {"method": "r²SCAN", "program": "dft", "energy_above_hull_meV_per_atom": 0}, "notes_on_the_results": {"notes": ["By their coarse meshes of k-points, the list's energies can be several meV off.", "The crystal's relaxation began in space group C2/m with 14 atoms in the primitive cell, and didn't keep that symmetry.", "The magnetic order is undecided, since the order that was lowest in rougher runs has no final run on this structure. The values are for the lowest that has one. Spins are opposed in all of the V1–V2 pairs at 3.08 Å and in none of the V4–V5 pairs at 3.08 Å.", "This is the lowest state found from 31 collinear starts. The list's distances and energies, per V, are from rougher runs with fewer k-points, on the structure to which parallel spins first relaxed. With the two compared states relaxed and with the full k-points, this state lies 17.8 meV per V below parallel spins. The order that is lowest in the list ends 15.7 meV per V above this one. It seems to lack the change of structure that this one has. So that difference may be no coupling of the spins, and the pattern of the opposed spins is in doubt. The list leaves out further states, from +7.6 up.", "This order ends lower than in the list, after a relaxation that shifts atoms by up to 0.13 Å.", "Parallel spins gain 14.0 meV per V by a distortion that changes the crystal's symmetry, to which an opposed order led, and the comparison allows for that.", "Calculated moments can open a gap as narrow as this crystal's in one that is really a metal, as r²SCAN's do in TaSe₂, though a real gap may also be wider."]}}